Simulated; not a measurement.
{"formula": "BaCa3S4", "space_group": "P4/mmm", "property": "Bader charges", "method": {"name": "r²SCAN+rVV10, with Bader's analysis of the density", "program": "our DFT code", "known_error": "In our tests on over 100 crystals, our DFT code's and VASP's mean charges of an element differed by 0.01 e in the median, and by about 0.3 e at most, in perchlorates, where our DFT code's match a calculation with all the electrons."}, "notes": ["Sites are numbered by element in the order of the structure's list, and are given only where an element's atoms differ by 0.05 e or more.", "A Bader charge is not an oxidation state: in a salt it's usually smaller, and in an alloy it also counts how the atoms share the space.", "Our own script averages the atoms' charges, and gives any maximum of the density on a bond between two like atoms of a non-metal or metalloid to those atoms.", "The remaining notes are on the crystal's structure and ground state.", "The gap in r²SCAN+rVV10 is typically 20 to 30% too narrow, by our tests."], "values": {"mean_charges_e": {"Ba": 1.41, "Ca": 1.54, "S": -1.51}, "charges_of_unlike_sites_e": {"S1": -1.45, "S2": -1.53, "S3": -1.52}, "mean_basin_volumes_Å3": {"Ba": 24.3, "Ca": 14.2, "S": 34.7}}, "structure": {"cell": {"a": 4.19, "c": 11.715}, "sites": [["Ba", "1a", 0, 0, 0], ["Ca", "1b", 0, 0, 0.5], ["Ca", "2h", 0.5, 0.5, 0.2598], ["S", "1c", 0.5, 0.5, 0], ["S", "1d", 0.5, 0.5, 0.5], ["S", "2g", 0, 0, 0.2634]], "relaxed_in": "r²SCAN+rVV10", "starting_structure": "a calculated one from the Open Quantum Materials Database"}, "ground_state": {"method": "r²SCAN+rVV10", "program": "our DFT code", "energy_above_hull_meV_per_atom": 92, "magnetic_order": "none"}, "run_times": {"this_property": ["Our DFT code, r²SCAN+rVV10 single point with Bader charges (8 atoms, 196 k-points): 13 s on 4 vCPUs (AMD EPYC)."]}}